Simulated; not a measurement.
{"property": "XPS core-level shifts at a defect", "host": "wurtzite GaN", "formula": "GaN", "space_group": "P6_3mc", "defect": "As on a site of N next to As on a site of N", "symbol": "As_N–As_N(0)", "charge": 0, "series": ["Core-level shifts of As in wurtzite GaN", "Core-level shifts of the host's atoms around a guest on a site of N next to As on a site of N in wurtzite GaN"], "method": "Every value is calculated by DFT, and not measured, in the plane-wave PAW program VASP 6.6.1. The cell has 156 sites, on a lattice from r²SCAN in our DFT code, with one mean-value k-point, a cutoff of 410 eV, a finer grid for the density than usual and the PAW files As_GW, Ga_d_GW and N. The start is the lowest state of this charge in an earlier search of many sites, shapes and spins, in r²SCAN and HSE06. Its relaxation is in the meta-GGA r²SCAN, as a closed shell. That state's bonds, charges and core levels are used to choose at most three atoms, within 5.5 Å of the defect. On that structure, r²SCAN, the screened hybrid HSE06 and the GGA PBEsol give each one's binding energy as the difference of two total energies (ΔSCF), without and with a whole core hole. Its electron leaves the cell, the valence electrons relax, and the atoms and the other core electrons are held. The hole has no spin, and there is no spin–orbit coupling. Such an energy holds a constant of the PAW file, so only its shift is given, from a reference in the same supercell. Our own code aligns each cell with the perfect one by its far atoms' core levels, and takes out the potential of a charged defect's images, as Kumagai and Oba's point charges (Phys. Rev. B 89, 195205) in the crystal's calculated static permittivity. Bader charges are from critic2, with the smooth valence density summed in the whole density's basins, so they can differ from all-electron ones. The warm-ups start from neutral atoms' density, which in a charged cell draws a harmless warning from VASP's mixer (BRMIX).", "definitions": "A positive shift is to a higher binding energy. It's that between two peaks of one sample, with one Fermi level, in the limit of few defects. A defect that moves the Fermi level also moves all the peaks together, which isn't counted. A charged defect's own potential is counted, with no screening by free carriers or by a nearby defect of the other sign. The initial-state part is from the Kohn–Sham core level in the ground state, and the screening part is the rest, which is negative where the electrons screen the hole better than at the reference. The final state is the one that an SCF with a closed shell reached, and there are no satellites, widths or intensities. Few atoms lie beside a dilute defect, so a shift doesn't show that its peak could be seen. A small v is a vacancy.", "lab_check": "This method missed its lab check, whose mark was a mean miss of 25%. On 36 shifts of a host's atom with one or two known bonds changed, r²SCAN's mean miss was 0.63 eV, or 56% of the measured shifts' mean size (59% in HSE06 and 52% in PBEsol). Of the 34 that were measured at 0.3 eV or more, it gave 33 the right sign and 1 almost no shift, but it gave the smaller shift of Si–H in silicon the wrong sign. All are lines of O, C, Si, Ge or As, so no metal's line was checked, and none was measured at a lone defect in a bulk crystal. They are of the same bond at a surface, at an interface or in a film, where its strain, screening and charge differ. Our shift was too large in 13 of the 14 where our defect was charged (mostly O–H), and too small in 15 of the 22 where it was neutral. On 6 shifts between two forms of a guest, mostly in heavily doped or implanted samples, r²SCAN's mean miss was 2.55 eV (89%), with every sign right. Most of that miss is from two shifts in SiO₂ between forms of opposite charge, which it made about 2.5 times too large.", "known_error": "In our tests in r²SCAN, a cell about twice as large moved 35 shifts at 16 charged defects by a mean 0.02 eV (1.5% of their mean size) and at most 0.08, and 12 shifts at 6 neutral ones by a mean 0.04 eV (6%) and at most 0.15, at a deep defect in silicon. A cutoff of 600 eV with harder PAW files for the light elements moved 20 shifts by a mean 0.01 eV (0.7%). Like atoms' core levels in the perfect cells differ by up to 0.04 eV, and mostly by under 0.01, so a shift of under 0.1 eV means little. Searching 61 defects again, with three times the random moves, found a lower state at 7 of their 183 stable charges (4%).", "notes": ["This PAW file for As freezes the shallow 3d shell that holds the hole, which can put its shifts off, above all beside O or F. "], "lines": [{"line": "As 3d", "atom": "As1", "which": "the defect's own As", "neighbours_in_r²SCAN": "4 Ga at 2.24 to 2.27 Å", "Bader_charge_in_r²SCAN_e": -0.93, "against": "the line of As_Ga(+2) in the same crystal", "shift_eV": {"r²SCAN": -5.1, "HSE06": -5.17, "PBEsol": -4.72}, "agreement_between_methods": "The three methods agree on the sign. They span 0.45 eV, or 9% of their mean size.", "parts_in_r²SCAN_eV": {"initial_state": -5.14, "screening": 0.04}, "alignment_and_images_included_in_r²SCAN_eV": -0.54, "reference_sites_in_r²SCAN": [{"neighbours": "4 N at 1.83 to 1.84 Å", "Bader_charge_e": 2.1}]}, {"line": "Ga 2p", "atom": "Ga5", "which": "the Ga whose bonds the defect changes most, or one of several such, which is on or near a site of its own, 2.3 Å from the nearest part of the defect", "neighbours_in_r²SCAN": "2 N at 1.91 Å and 2 As at 2.25 to 2.26 Å", "Bader_charge_in_r²SCAN_e": 1.18, "against": "the line of Ga in the perfect crystal", "shift_eV": {"r²SCAN": -0.32, "HSE06": -0.33, "PBEsol": -0.29}, "agreement_between_methods": "The three methods agree on the sign. They span 0.04 eV, or 13% of their mean size.", "parts_in_r²SCAN_eV": {"initial_state": 0.17, "screening": -0.49}, "alignment_and_images_included_in_r²SCAN_eV": 0.13, "reference_sites_in_r²SCAN": [{"neighbours": "4 N at 1.95 Å", "Bader_charge_e": 1.61}]}, {"line": "N 1s", "atom": "N19", "which": "of the N at and around the defect, the one with the largest initial-state shift, which is on or near a site of its own, 3.4 Å from the nearest part of the defect", "neighbours_in_r²SCAN": "4 Ga at 1.91 to 1.95 Å", "Bader_charge_in_r²SCAN_e": -1.61, "against": "the line of N in the perfect crystal", "shift_eV": {"r²SCAN": -0.12, "HSE06": -0.12, "PBEsol": -0.11}, "agreement_between_methods": "The three methods agree on the sign. They span 0.01 eV, or 9% of their mean size.", "parts_in_r²SCAN_eV": {"initial_state": -0.1, "screening": -0.02}, "alignment_and_images_included_in_r²SCAN_eV": 0.13, "reference_sites_in_r²SCAN": [{"neighbours": "4 Ga at 1.95 Å", "Bader_charge_e": -1.61}]}], "structure_in_r²SCAN": {"shape": "One As lies on a 4-fold site of N, with 4 Ga at 2.24 to 2.27 Å. One As lies on a 4-fold site of N, with 4 Ga at 2.24 to 2.27 Å. Those two atoms are 3.30 Å apart.", "largest_force_eV_per_Å": 0.02, "triplet_above_the_closed_shell_at_this_structure_and_k_point_eV": 2.51, "nearest_and_most_shifted_atoms": {"columns": "atom, x, y and z (Å from the defect's middle), Bader charge (e), and initial-state shift (eV; As 3d, Ga 2p and N 1s) from its own site in the perfect crystal, or for one of the defect's own atoms from its reference", "rows": ["As1 -1.650 0.000 -0.004 -0.93 -5.14", "As2 1.650 0.000 0.005 -0.93 -5.14", "Ga3 3.467 1.055 0.779 +1.40 +0.09", "Ga4 -3.474 1.046 0.769 +1.40 +0.09", "Ga5 -0.002 1.237 0.913 +1.18 +0.17", "Ga6 1.565 -2.120 0.782 +1.42 +0.13", "Ga7 -1.591 -2.116 0.783 +1.42 +0.14", "Ga8 1.580 0.015 -2.260 +1.44 +0.11", "Ga9 -1.596 0.014 -2.270 +1.44 +0.12", "N10 3.205 -2.838 0.037 -1.61 -0.03", "N11 3.233 0.948 -2.656 -1.61 -0.06", "N12 -3.231 -2.830 0.029 -1.61 +0.00", "N13 -3.248 0.948 -2.662 -1.61 -0.05", "N14 -3.251 2.832 0.035 -1.61 +0.02", "N15 1.572 -1.884 -2.648 -1.61 -0.02", "N16 -1.593 -1.885 -2.658 -1.61 -0.01", "Ga17 1.607 -0.011 3.261 +1.63 +0.13", "Ga18 -1.632 -0.011 3.263 +1.63 +0.13", "N19 -0.007 0.983 -2.755 -1.61 -0.10"]}, "references": {"As_Ga(+2)": "One As lies on a 4-fold site of Ga, with 4 N at 1.83 to 1.84 Å."}, "primitive_cell_Å": ["3.1839 0.0000 0.0000", "-1.5920 2.7574 0.0000", "0.0000 0.0000 5.1846"], "supercell_matrix": [[3, -1, 1], [-2, -3, 2], [1, -2, -2]], "nearest_image_Å": 12.6}, "run_times": ["r²SCAN relaxation in VASP, with core levels and a triplet's single point, 2 runs (156 atoms): 820 to 1,291 s each on 16 vCPUs (Intel Xeon).", "r²SCAN relaxation of the perfect cell in VASP, with core levels (156 atoms): 701 s on 16 vCPUs (AMD EPYC).", "r²SCAN single point in VASP, and its Bader charges in critic2, 3 runs (156 atoms): 484 to 818 s each on 16 vCPUs (AMD EPYC).", "r²SCAN single points without a core hole and with each, in VASP, from a semilocal warm-up, 4 runs (156 atoms): 970 to 1,520 s each on 16 vCPUs (AMD EPYC).", "HSE06 single point without a core hole, in VASP, from a semilocal warm-up, 3 runs (156 atoms): 2,065 to 3,015 s each on 16 vCPUs (AMD EPYC, Intel Xeon).", "HSE06 single point with a core hole, in VASP, from a semilocal warm-up, 6 runs (156 atoms): 1,604 to 3,066 s each on 16 vCPUs (AMD EPYC, Intel Xeon).", "PBEsol single points without a core hole and with each, in VASP, from a semilocal warm-up, 4 runs (156 atoms): 443 to 2,124 s each on 16 vCPUs (AMD EPYC).", "PBEsol single point without a core hole, in VASP, from a semilocal warm-up (156 atoms): 181 s on 16 vCPUs (Intel Xeon)."]}